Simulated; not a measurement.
{"formula": "Sr2PbPuO6", "space_group": "P2_1/c", "property": "orbital make-up of the electronic states", "method": {"name": "r²SCAN+U (U = 1 eV on Pu), with Löwdin's projections of the states", "program": "dft", "known_error": "We haven't tested it with a U on an f shell, and without a U another choice of orbitals often changes a share by 10 to 60% of itself, and typically moves a centre by 0.1 eV, or by 0.3 for an early metal's d and 0.7 for a metal's p."}, "notes": ["The DFT code projects the states on free atoms' orbitals, made orthogonal by Löwdin's method, and our own script averages over energy, so counts and shares are approximate.", "A shell's centre is the mean energy of the middle 80% of its filled states, over all its element's atoms, and its marks are the means around their 10% and 90% points. Its count includes its share of the bonds, so a formally empty shell has one too.", "What a shell has below the lowest energy that is counted, as in the 2s bands of N, O and F, is left out, so its count can be short.", "Energies are from the valence-band top, and states are counted down to −12 eV, or −17 for Pb 6s. A shell may have gaps between its marks, so its centre is a mean and needn't be a level. Weight in a distant band can pull a mark far out, and the centre too.", "The U lowers the filled states of the shell that it acts on and raises the empty ones, so these figures depend on its size.", "In reality the 5f states of Pu are much changed by spin–orbit coupling and by correlation, which are left out, so their figures are only a rough guide.", "The shares of the highest filled and the lowest empty state are means over any states that are degenerate with them. Those within 0.3 eV can differ, since a flatter band nearby can outweigh that state.", "The rest of the states lies in shells that aren't named, such as most elements' outer s, or in no orbital, as between the atoms. Most metals' empty p shells aren't projected on, so their neighbours' counts and shares take in part of that weight.", "The empty d shell of Sr is projected on for the shares, and not for the counts.", "The d shells of Sr and Pu are wide enough to take in part of the neighbours' states, so their weight in the filled states can be too high.", "These states are calculated without spin–orbit coupling, which would split Pb 6p.", "The remaining notes are on the crystal's structure and ground state.", "With spin–orbit coupling a gap in r²SCAN+U is usually too narrow, so it needn't be nearer the real one than the gap without.", "r²SCAN+U can choose the wrong magnetic order, or give one to a crystal that really has none."], "caution": "The crystal's structure or ground state is in some doubt; see the notes after the results.", "values": {"filled_shells": {"Pb 6s": {"electrons_per_atom": 1.8, "centre_eV": -6.02, "lower_mark_eV": -7.6, "upper_mark_eV": -0.4}, "Pb 6p": {"electrons_per_atom": 1.0, "centre_eV": -3.63, "lower_mark_eV": -4.4, "upper_mark_eV": -1.9}, "Pu 6d": {"electrons_per_atom": 1.7, "centre_eV": -3.73, "lower_mark_eV": -4.3, "upper_mark_eV": -2.8}, "Pu 5f": {"electrons_per_atom": 4.7, "centre_eV": -2.1, "lower_mark_eV": -3.4, "upper_mark_eV": -0.4}, "O 2p": {"electrons_per_atom": 4.8, "centre_eV": -2.66, "lower_mark_eV": -4.1, "upper_mark_eV": -1.3}}, "shares_within_0.3_eV_of_the_valence_band_top_percent": {"O 2p": 48, "Pu 5f": 32, "Pb 6s": 12, "Sr 4d": 2, "Pu 6d": 1, "the rest": 6}, "shares_within_0.3_eV_of_the_conduction_band_bottom_percent": {"Pu 5f": 77, "O 2p": 17, "Pb 6p": 2, "Sr 4d": 1, "Pb 6s": 1, "the rest": 2}, "shares_of_the_highest_filled_state_percent": {"O 2p": 48, "Pu 5f": 26, "Pb 6s": 18, "Sr 4d": 1, "the rest": 7}, "shares_of_the_lowest_empty_state_percent": {"Pu 5f": 75, "O 2p": 18, "Pb 6p": 3, "Sr 4d": 1, "the rest": 3}}, "structure": {"cell": {"a": 5.99, "b": 6.247, "c": 10.429, "beta": 124.73}, "sites": [["Sr", "4e", 0.2306, 0.0534, 0.7448], ["Pb", "2a", 0, 0, 0], ["Pu", "2d", 0.5, 0, 0.5], ["O", "4e", 0.1702, 0.1739, 0.4526], ["O", "4e", 0.2514, 0.7263, 0.4256], ["O", "4e", 0.3919, 0.06, 0.2745]], "relaxed_in": "r²SCAN+U (U = 1 eV on Pu)", "starting_structure": "a calculated one from the Alexandria database"}, "ground_state": {"method": "r²SCAN+U", "program": "dft", "energy_above_hull_meV_per_atom": 79, "magnetic_order": "antiferromagnetic"}, "notes_on_the_results": {"notes": ["The remaining notes are on the crystal's structure and ground state.", "The ground state's moments on plutonium are the spins alone, without the orbital moments that spin–orbit coupling brings. The real moments on plutonium, and their order, may be quite different, or they may vanish.", "The electrons with a U may settle in several states, and this is the lowest that a search found in this cell.", "The ground state's band edges weren't searched for again with spin–orbit coupling, so its gap with that may be too wide."]}, "run_times": {"this_property": ["r²SCAN+U single point with density of states, 2 runs (40 atoms, 36 k-points, 324-point k-mesh for the density of states, spin-polarised): 5.1 to 5.7 min each on 16 vCPUs (Intel Xeon).", "Of these, the runs added for the analysis of the shells (methods run: r²SCAN+U) used 82 vCPU-minutes.", "Of these, the runs added for the analysis of the band edges (methods run: r²SCAN+U) used 91 vCPU-minutes.", "A calculation may also rest on runs that weren't added for it."]}}